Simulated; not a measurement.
{"formula": "Rb3InBr6", "space_group": "P2_1/c", "property": "orbital make-up of the electronic states", "method": {"name": "r²SCAN+rVV10, with Löwdin's projections of the states", "program": "our DFT code", "known_error": "In our tests on 61 crystals, our DFT code and VASP agreed within 0.05 eV on a centre and 1 point on a share nine times in ten, but another choice of orbitals often changes a share by 10 to 60% of itself, and typically moves a centre by 0.1 eV, or by 0.3 for an early metal's d and 0.7 for a metal's p."}, "notes": ["Our DFT code projects the states on free atoms' orbitals, made orthogonal by Löwdin's method, and our own script averages over energy, so counts and shares are approximate.", "A shell's centre is the mean energy of the middle 80% of its filled states, over all its element's atoms, and its marks are the means around their 10% and 90% points. Its count includes its share of the bonds, so a formally empty shell has one too.", "Energies are from the valence-band top, and states are counted down to −17 eV. A shell may have gaps between its marks, so its centre is a mean and needn't be a level. Weight in a distant band can pull a mark far out, and the centre too.", "The shares of the highest filled and the lowest empty state are means over any states that are degenerate with them. Those within 0.3 eV can differ, since a flatter band nearby can outweigh that state.", "The rest of the states lies in shells that aren't named, such as most elements' outer s, or in no orbital, as between the atoms. Most metals' empty p shells aren't projected on, so their neighbours' counts and shares take in part of that weight.", "These states are calculated without spin–orbit coupling, which would split Br 4p, In 5p and Rb 4p.", "The remaining notes are on the crystal's structure and ground state.", "The gap of a halide in r²SCAN+rVV10 is typically 25 to 35% too narrow, by our tests."], "caution": "The crystal's structure or ground state is in some doubt; see the notes after the results.", "structure": {"cell": {"a": 7.657, "b": 8.467, "c": 13.551, "beta": 123.6}, "sites": [["Rb", "2a", 0, 0, 0], ["Rb", "4e", 0.2168, 0.0892, 0.7538], ["In", "2d", 0.5, 0, 0.5], ["Br", "4e", 0.1568, 0.1605, 0.4497], ["Br", "4e", 0.2869, 0.7231, 0.4392], ["Br", "4e", 0.3933, 0.0367, 0.2771]], "relaxed_in": "r²SCAN+rVV10", "starting_structure": "a calculated one from the Alexandria database"}, "values": {"filled_shells": {"Rb 4p": {"electrons_per_atom": 6.0, "centre_eV": -8.94, "lower_mark_eV": -9.0, "upper_mark_eV": -8.9}, "In 5s": {"electrons_per_atom": 0.9, "centre_eV": -5.21, "lower_mark_eV": -13.3, "upper_mark_eV": -4.3}, "In 5p": {"electrons_per_atom": 1.5, "centre_eV": null, "lower_mark_eV": null, "upper_mark_eV": -2.1}, "Br 4p": {"electrons_per_atom": 5.6, "centre_eV": -0.83, "lower_mark_eV": -2.4, "upper_mark_eV": -0.1}}, "shares_within_0.3_eV_of_the_valence_band_top_percent": {"Br 4p": 99, "the rest": 1}, "shares_within_0.3_eV_of_the_conduction_band_bottom_percent": {"In 5s": 46, "Br 4p": 38, "the rest": 16}, "shares_of_the_highest_filled_state_percent": {"Br 4p": 99, "the rest": 1}, "shares_of_the_lowest_empty_state_percent": {"In 5s": 38, "Br 4p": 29, "the rest": 33}}, "ground_state": {"method": "r²SCAN+rVV10", "program": "our DFT code", "energy_above_hull_meV_per_atom": 31, "magnetic_order": "none"}, "notes_on_the_results": {"notes": ["Part of In 5p lies far down, among the s bands, which pull its lower mark down to −13.3 eV, and can pull its centre too, which comes out at −5.87 eV, so neither is given as a value.", "The highest energy at which Rb 4p holds most of the states is −8.83 eV, and the next band begins 4.35 eV above that.", "The remaining notes are on the crystal's structure and ground state.", "The crystal lies 31 meV per atom above another structure of this formula, one built by analogy with a form of Rb₃BiBr₆, in space group Pnma."]}, "run_times": {"this_property": ["Our DFT code, r²SCAN+rVV10 single point with density of states (20 atoms, 36 k-points, 280-point k-mesh for the density of states): 45 s on 16 vCPUs (AMD EPYC)."]}}